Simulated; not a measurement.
{"material": "amorphous Y₀.₆Ga₀.₄O₀.₉₁N₀.₃₉ on 4H-SiC", "family": "amorphous insulators on GaN and silicon carbide", "design": {"channel": "4H-SiC", "host": "Y", "guest": "Ga", "share": 0.4, "nitrogen": 0.3}, "what": "one periodic stack of amorphous Y₀.₆Ga₀.₄O₀.₉₁N₀.₃₉ and 4H-SiC(0001), with two interfaces", "formula": "Ga18Y27C120H24N21O48Si120", "method": "Quenched from the melt with the learned potential PET-MAD, and partly relaxed in r²SCAN with the channel's inner planes held. The barriers use this stack's line-up, HSE06 edges for the channel, and dielectric-dependent PBE0 edges for the vibrating glass. The channel is two mirrored halves, whose backs are capped with hydrogen and face each other across a gap.", "check_against_measurements": {"summary": "Barriers for holes were compared with 18 photoemission values from three groups, mostly of simple oxides on GaN. A change of insulator within one group's values was 0.63 eV off, against 1.03 eV for predicting no change, but among the metal oxides alone it was hardly better than predicting no change. Barriers for electrons failed the same check (1.6 eV off, no better than no change), and oxynitrides, the interface's own dipole and the other properties are unchecked.", "properties": {"barrier for holes": {"bar": "missed, with an error in a change of 0.63 eV, where 0.5 was allowed and predicting no change gives 1.03", "least_change_taken_as_resolved": "0.65 eV"}}, "failed": {"barrier for electrons": "an error in a change of 1.63 eV, against a bar of 0.50 and 1.60 for predicting no change"}}, "known_limit": "Against 12 measured cases on GaN and SiC, ten of this method's conduction edges were within about 0.8 eV, as often high as low. MgO's was about 3 eV too low, and that of an oxide of Al and Ti 1.5 eV too high. So a change in the barrier for electrons between insulators was no better than predicting none.", "caveats": ["By our own rule, a cell is partly crystallised if its cations' strongest Bragg peak is over half a perfect crystal's. Glassy ones have 0.15 to 0.4 of it, and some lie between.", "The hybrid's gaps of these glasses can miss those of real films by about 2 eV either way. Silica's is 9.9 eV against a measured 8.9 (Afanas'ev and Stesmans, 2000), and MgO's barriers on GaN are 2.3 eV for holes and 0.1 for electrons, against a measured 1.2 and 2.8 (Supardan and colleagues, 2019)."], "quench_ps": 13.8, "partly_crystallised": false, "strongest_bragg_peak_of_the_cations": 0.285, "barriers_ev": {"electrons": 0.117, "holes": 0.555}, "r2scan_gap_at_one_k_point_ev": 0.875, "largest_force_left_ev_angstrom": 0.111, "structure_from_learned_potential": {"lattice_angstrom": [[9.228, 5.328, 0.0], [-9.228, 5.328, 0.0], [0.0, 0.0, 46.064]], "sites_fractional": [["Si", 0.0014, 0.4984, 0.6003], ["Si", 0.1727, 0.8348, 0.597], ["Si", 0.0056, 0.0, 0.5959], ["Si", 0.165, 0.329, 0.5946], ["Si", 0.3341, 0.6686, 0.5943], ["Si", 0.3355, 0.1666, 0.5927], ["Si", 0.5048, 0.4988, 0.5955], ["Si", 0.665, 0.8316, 0.5944], ["Si", 0.5054, 0.0041, 0.595], ["Si", 0.6692, 0.3307, 0.5969], ["Si", 0.838, 0.6726, 0.5942], ["Si", 0.8336, 0.1625, 0.5945], ["C", 0.1651, 0.6644, 0.5826], ["C", 0.3371, 1.0, 0.5811], ["C", 0.1688, 0.1666, 0.5806], ["C", 0.3355, 0.4991, 0.5822], ["C", 0.5002, 0.8351, 0.5809], ["C", 0.5045, 0.3334, 0.5816], ["C", 0.6663, 0.6655, 0.5806], ["C", 0.8359, 0.9979, 0.581], ["C", 0.6697, 0.1677, 0.581], ["C", 0.836, 0.4997, 0.5832], ["C", 0.0078, 0.8364, 0.5809], ["C", 0.0003, 0.3335, 0.5823], ["Si", 0.1649, 0.6657, 0.5413], ["Si", 0.3336, 0.9999, 0.5403], ["Si", 0.1667, 0.1662, 0.54], ["Si", 0.3338, 0.5, 0.5407], ["Si", 0.5, 0.8339, 0.5402], ["Si", 0.5012, 0.3335, 0.5404], ["Si", 0.6664, 0.6663, 0.5402], ["Si", 0.8339, 0.9994, 0.5405], ["Si", 0.6672, 0.1672, 0.5404], ["Si", 0.8344, 0.4997, 0.5416], ["Si", 0.0017, 0.8339, 0.5406], ["Si", 0.9998, 0.3343, 0.541], ["C", 0.1667, 0.5, 0.5267], ["C", 0.3333, 0.8333, 0.5267], ["C", 0.1667, 1.0, 0.5267], ["C", 0.3333, 0.3333, 0.5267], ["C", 0.5, 0.6667, 0.5267], ["C", 0.5, 0.1667, 0.5267], ["C", 0.6667, 0.5, 0.5267], ["C", 0.8333, 0.8333, 0.5267], ["C", 0.6667, 1.0, 0.5267], ["C", 0.8333, 0.3333, 0.5267], ["C", 0.0, 0.6667, 0.5267], ["C", 0.0, 0.1667, 0.5267], ["Si", 0.1667, 0.5, 0.4856], ["Si", 0.3333, 0.8333, 0.4856], ["Si", 0.1667, 1.0, 0.4856], ["Si", 0.3333, 0.3333, 0.4856], ["Si", 0.5, 0.6667, 0.4856], ["Si", 0.5, 0.1667, 0.4856], ["Si", 0.6667, 0.5, 0.4856], ["Si", 0.8333, 0.8333, 0.4856], ["Si", 0.6667, 1.0, 0.4856], ["Si", 0.8333, 0.3333, 0.4856], ["Si", 0.0, 0.6667, 0.4856], ["Si", 0.0, 0.1667, 0.4856], ["C", 0.1667, 0.6667, 0.4719], ["C", 0.3333, 0.0, 0.4719], ["C", 0.1667, 0.1667, 0.4719], ["C", 0.3333, 0.5, 0.4719], ["C", 0.5, 0.8333, 0.4719], ["C", 0.5, 0.3333, 0.4719], ["C", 0.6667, 0.6667, 0.4719], ["C", 0.8333, 0.0, 0.4719], ["C", 0.6667, 0.1667, 0.4719], ["C", 0.8333, 0.5, 0.4719], ["C", 0.0, 0.8333, 0.4719], ["C", 0.0, 0.3333, 0.4719], ["Si", 0.1667, 0.6667, 0.4309], ["Si", 0.3333, 0.0, 0.4309], ["Si", 0.1667, 0.1667, 0.4309], ["Si", 0.3333, 0.5, 0.4309], ["Si", 0.5, 0.8333, 0.4309], ["Si", 0.5, 0.3333, 0.4309], ["Si", 0.6667, 0.6667, 0.4309], ["Si", 0.8333, 0.0, 0.4309], ["Si", 0.6667, 0.1667, 0.4309], ["Si", 0.8333, 0.5, 0.4309], ["Si", 0.0, 0.8333, 0.4309], ["Si", 0.0, 0.3333, 0.4309], ["C", 1.0, 0.5, 0.4174], ["C", 0.1667, 0.8333, 0.4174], ["C", 0.0, 0.0, 0.4174], ["C", 0.1667, 0.3333, 0.4174], ["C", 0.3333, 0.6667, 0.4174], ["C", 0.3333, 0.1667, 0.4174], ["C", 0.5, 0.5, 0.4174], ["C", 0.6667, 0.8333, 0.4174], ["C", 0.5, 1.0, 0.4174], ["C", 0.6667, 0.3333, 0.4174], ["C", 0.8333, 0.6667, 0.4174], ["C", 0.8333, 0.1667, 0.4174], ["Si", 1.0, 0.5, 0.3763], ["Si", 0.1667, 0.8333, 0.3763], ["Si", 0.0, 0.0, 0.3763], ["Si", 0.1667, 0.3333, 0.3763], ["Si", 0.3333, 0.6667, 0.3763], ["Si", 0.3333, 0.1667, 0.3763], ["Si", 0.5, 0.5, 0.3763], ["Si", 0.6667, 0.8333, 0.3763], ["Si", 0.5, 1.0, 0.3763], ["Si", 0.6667, 0.3333, 0.3763], ["Si", 0.8333, 0.6667, 0.3763], ["Si", 0.8333, 0.1667, 0.3763], ["C", 0.1667, 0.6667, 0.3626], ["C", 0.3333, 0.0, 0.3626], ["C", 0.1667, 0.1667, 0.3626], ["C", 0.3333, 0.5, 0.3626], ["C", 0.5, 0.8333, 0.3626], ["C", 0.5, 0.3333, 0.3626], ["C", 0.6667, 0.6667, 0.3626], ["C", 0.8333, 0.0, 0.3626], ["C", 0.6667, 0.1667, 0.3626], ["C", 0.8333, 0.5, 0.3626], ["C", 0.0, 0.8333, 0.3626], ["C", 0.0, 0.3333, 0.3626], ["H", 0.1667, 0.6667, 0.3394], ["H", 0.3333, 0.0, 0.3394], ["H", 0.1667, 0.1667, 0.3394], ["H", 0.3333, 0.5, 0.3394], ["H", 0.5, 0.8333, 0.3394], ["H", 0.5, 0.3333, 0.3394], ["H", 0.6667, 0.6667, 0.3394], ["H", 0.8333, 0.0, 0.3394], ["H", 0.6667, 0.1667, 0.3394], ["H", 0.8333, 0.5, 0.3394], ["H", 0.0, 0.8333, 0.3394], ["H", 0.0, 0.3333, 0.3394], ["Si", 0.997, 0.5033, 0.0012], ["Si", 0.1699, 0.8375, 0.9974], ["Si", 0.9999, 0.0048, 0.9974], ["Si", 0.1695, 0.338, 0.0002], ["Si", 0.3245, 0.6627, 0.0002], ["Si", 0.3325, 0.1701, 0.997], ["Si", 0.5041, 0.5073, 0.9998], ["Si", 0.6583, 0.833, 0.0003], ["Si", 0.4995, 0.0019, 0.9963], ["Si", 0.6651, 0.3353, 0.008], ["Si", 0.833, 0.6709, 0.9998], ["Si", 0.8379, 0.1689, 0.002], ["C", 0.1627, 0.6695, 0.0138], ["C", 0.3356, 0.005, 0.0114], ["C", 0.1673, 0.1694, 0.0125], ["C", 0.335, 0.5025, 0.0139], ["C", 0.4922, 0.8345, 0.0129], ["C", 0.4977, 0.3348, 0.0131], ["C", 0.6683, 0.6707, 0.0141], ["C", 0.8318, 0.9994, 0.0137], ["C", 0.6663, 0.1671, 0.0127], ["C", 0.8315, 0.5031, 0.0143], ["C", 0.0024, 0.8377, 0.0119], ["C", 0.0026, 0.3386, 0.0142], ["Si", 0.1665, 0.6679, 0.0546], ["Si", 0.3333, 0.0003, 0.0534], ["Si", 0.1665, 0.1664, 0.0539], ["Si", 0.3337, 0.5008, 0.0547], ["Si", 0.4979, 0.8335, 0.0541], ["Si", 0.4984, 0.3331, 0.0552], ["Si", 0.6671, 0.668, 0.0547], ["Si", 0.8338, 0.9994, 0.0545], ["Si", 0.6658, 0.1653, 0.0552], ["Si", 0.8337, 0.5014, 0.0558], ["Si", 0.0009, 0.835, 0.0537], ["Si", 0.0015, 0.3344, 0.055], ["C", 0.1667, 0.5, 0.0682], ["C", 0.3333, 0.8333, 0.0682], ["C", 0.1667, 1.0, 0.0682], ["C", 0.3333, 0.3333, 0.0682], ["C", 0.5, 0.6667, 0.0682], ["C", 0.5, 0.1667, 0.0682], ["C", 0.6667, 0.5, 0.0682], ["C", 0.8333, 0.8333, 0.0682], ["C", 0.6667, 1.0, 0.0682], ["C", 0.8333, 0.3333, 0.0682], ["C", 0.0, 0.6667, 0.0682], ["C", 0.0, 0.1667, 0.0682], ["Si", 0.1667, 0.5, 0.1093], ["Si", 0.3333, 0.8333, 0.1093], ["Si", 0.1667, 1.0, 0.1093], ["Si", 0.3333, 0.3333, 0.1093], ["Si", 0.5, 0.6667, 0.1093], ["Si", 0.5, 0.1667, 0.1093], ["Si", 0.6667, 0.5, 0.1093], ["Si", 0.8333, 0.8333, 0.1093], ["Si", 0.6667, 1.0, 0.1093], ["Si", 0.8333, 0.3333, 0.1093], ["Si", 0.0, 0.6667, 0.1093], ["Si", 0.0, 0.1667, 0.1093], ["C", 0.1667, 0.6667, 0.123], ["C", 0.3333, 0.0, 0.123], ["C", 0.1667, 0.1667, 0.123], ["C", 0.3333, 0.5, 0.123], ["C", 0.5, 0.8333, 0.123], ["C", 0.5, 0.3333, 0.123], ["C", 0.6667, 0.6667, 0.123], ["C", 0.8333, 0.0, 0.123], ["C", 0.6667, 0.1667, 0.123], ["C", 0.8333, 0.5, 0.123], ["C", 0.0, 0.8333, 0.123], ["C", 0.0, 0.3333, 0.123], ["Si", 0.1667, 0.6667, 0.164], ["Si", 0.3333, 0.0, 0.164], ["Si", 0.1667, 0.1667, 0.164], ["Si", 0.3333, 0.5, 0.164], ["Si", 0.5, 0.8333, 0.164], ["Si", 0.5, 0.3333, 0.164], ["Si", 0.6667, 0.6667, 0.164], ["Si", 0.8333, 0.0, 0.164], ["Si", 0.6667, 0.1667, 0.164], ["Si", 0.8333, 0.5, 0.164], ["Si", 0.0, 0.8333, 0.164], ["Si", 0.0, 0.3333, 0.164], ["C", 1.0, 0.5, 0.1775], ["C", 0.1667, 0.8333, 0.1775], ["C", 0.0, 0.0, 0.1775], ["C", 0.1667, 0.3333, 0.1775], ["C", 0.3333, 0.6667, 0.1775], ["C", 0.3333, 0.1667, 0.1775], ["C", 0.5, 0.5, 0.1775], ["C", 0.6667, 0.8333, 0.1775], ["C", 0.5, 1.0, 0.1775], ["C", 0.6667, 0.3333, 0.1775], ["C", 0.8333, 0.6667, 0.1775], ["C", 0.8333, 0.1667, 0.1775], ["Si", 1.0, 0.5, 0.2186], ["Si", 0.1667, 0.8333, 0.2186], ["Si", 0.0, 0.0, 0.2186], ["Si", 0.1667, 0.3333, 0.2186], ["Si", 0.3333, 0.6667, 0.2186], ["Si", 0.3333, 0.1667, 0.2186], ["Si", 0.5, 0.5, 0.2186], ["Si", 0.6667, 0.8333, 0.2186], ["Si", 0.5, 1.0, 0.2186], ["Si", 0.6667, 0.3333, 0.2186], ["Si", 0.8333, 0.6667, 0.2186], ["Si", 0.8333, 0.1667, 0.2186], ["C", 0.1667, 0.6667, 0.2323], ["C", 0.3333, 0.0, 0.2323], ["C", 0.1667, 0.1667, 0.2323], ["C", 0.3333, 0.5, 0.2323], ["C", 0.5, 0.8333, 0.2323], ["C", 0.5, 0.3333, 0.2323], ["C", 0.6667, 0.6667, 0.2323], ["C", 0.8333, 0.0, 0.2323], ["C", 0.6667, 0.1667, 0.2323], ["C", 0.8333, 0.5, 0.2323], ["C", 0.0, 0.8333, 0.2323], ["C", 0.0, 0.3333, 0.2323], ["H", 0.1667, 0.6667, 0.2556], ["H", 0.3333, 0.0, 0.2556], ["H", 0.1667, 0.1667, 0.2556], ["H", 0.3333, 0.5, 0.2556], ["H", 0.5, 0.8333, 0.2556], ["H", 0.5, 0.3333, 0.2556], ["H", 0.6667, 0.6667, 0.2556], ["H", 0.8333, 0.0, 0.2556], ["H", 0.6667, 0.1667, 0.2556], ["H", 0.8333, 0.5, 0.2556], ["H", 0.0, 0.8333, 0.2556], ["H", 0.0, 0.3333, 0.2556], ["N", 0.6222, 0.5627, 0.7827], ["N", 0.6833, 0.358, 0.7367], ["Ga", 0.9403, 0.9118, 0.709], ["O", 0.5107, 0.5052, 0.9653], ["O", 0.9513, 0.4911, 0.7928], ["Ga", 0.5086, 0.9551, 0.7946], ["O", 0.3347, 0.1823, 0.9614], ["Ga", 0.9958, 0.9326, 0.8209], ["O", 0.2997, 0.9246, 0.8965], ["N", 0.1826, 0.6532, 0.8442], ["N", 0.8939, 0.7326, 0.7264], ["O", 0.4683, 0.4894, 0.7283], ["O", 0.183, 0.3667, 0.7563], ["O", 0.8236, 0.1522, 0.6298], ["Ga", 0.8117, 0.5229, 0.7137], ["O", 0.9814, 0.5052, 0.9656], ["O", 0.6595, 0.8272, 0.6294], ["O", 0.5862, 0.0514, 0.6882], ["N", 0.801, 0.9094, 0.6835], ["O", 0.2845, 0.9175, 0.6927], ["Y", 0.2411, 0.2259, 0.8565], ["O", 0.8338, 0.6649, 0.9644], ["Y", 0.3516, 0.7992, 0.9309], ["N", 0.9927, 0.4998, 0.6383], ["N", 0.0009, 0.3192, 0.9172], ["Y", 0.9839, 0.1556, 0.663], ["Ga", 0.113, 0.48, 0.9426], ["N", 0.3493, 0.6008, 0.907], ["Ga", 0.2954, 0.069, 0.7843], ["Ga", 0.5648, 0.4171, 0.755], ["N", 0.6458, 0.0284, 0.8293], ["Y", 0.7807, 0.5319, 0.8112], ["O", 0.5476, 0.4929, 0.8965], ["O", 0.1665, 0.9098, 0.7625], ["N", 0.669, 0.3248, 0.6349], ["Ga", 0.553, 0.3714, 0.6603], ["O", 0.4351, 0.2275, 0.8606], ["Y", 0.3708, 0.4026, 0.9304], ["O", 0.2183, 0.6609, 0.7577], ["O", 0.3327, 0.4783, 0.8504], ["Y", 0.4184, 0.6181, 0.76], ["Y", 0.4638, 0.046, 0.8553], ["Y", 0.6611, 0.3863, 0.878], ["O", 0.1485, 0.371, 0.6868], ["O", 0.5143, 0.0117, 0.9604], ["Y", 0.8346, 0.2535, 0.8135], ["Y", 0.2239, 0.0352, 0.659], ["O", 0.3362, 0.6718, 0.6297], ["Ga", 0.9124, 0.6029, 0.933], ["Ga", 0.8286, 0.8431, 0.6463], ["O", 0.2062, 0.854, 0.6318], ["N", 0.7132, 0.527, 0.6798], ["Ga", 0.6917, 0.1722, 0.6548], ["Y", 0.8008, 0.782, 0.7668], ["Ga", 0.3364, 0.6362, 0.8311], ["Y", 0.3251, 0.4972, 0.6548], ["O", 0.6351, 0.8209, 0.9659], ["Y", 0.7939, 0.8297, 0.9378], ["Y", 0.7307, 0.2044, 0.9319], ["Y", 0.4084, 0.848, 0.6637], ["Y", 0.0978, 0.7586, 0.8756], ["Ga", 0.9852, 0.1653, 0.9403], ["O", 0.5451, 0.0152, 0.7555], ["Y", 0.1795, 0.0101, 0.9304], ["N", 0.3531, 0.9734, 0.8104], ["O", 0.1068, 0.073, 0.6947], ["Y", 0.6305, 0.6786, 0.6991], ["O", 0.4348, 0.6781, 0.6851], ["O", 0.1866, 0.8444, 0.9616], ["O", 0.2141, 0.202, 0.9036], ["N", 0.4766, 0.7489, 0.8037], ["Y", 0.49, 0.1458, 0.7191], ["O", 0.8471, 0.1758, 0.9672], ["Ga", 0.665, 0.857, 0.8244], ["N", 0.0007, 0.5404, 0.7089], ["O", 0.8322, 0.6029, 0.8583], ["Y", 0.1358, 0.7735, 0.725], ["O", 0.4969, 0.4801, 0.6314], ["O", 0.5186, 0.0174, 0.6305], ["O", 0.1685, 0.3463, 0.9641], ["O", 0.6543, 0.1535, 0.8872], ["O", 0.9233, 0.0121, 0.7413], ["O", 0.289, 0.6375, 0.965], ["O", 0.9591, 0.7586, 0.8044], ["O", 0.0962, 0.6205, 0.9139], ["Y", 0.8003, 0.0727, 0.872], ["O", 0.1708, 0.1119, 0.8096], ["Ga", 0.4963, 0.6217, 0.8813], ["Y", 0.0317, 0.15, 0.7762], ["N", 0.841, 0.689, 0.6301], ["O", 0.3711, 0.212, 0.755], ["O", 0.8091, 0.0252, 0.9169], ["O", 0.7044, 0.3284, 0.8332], ["N", 0.3958, 0.2455, 0.6824], ["Y", 0.1531, 0.738, 0.7968], ["Ga", 0.0074, 0.4382, 0.6769], ["Ga", 0.8324, 0.7619, 0.8751], ["O", 0.7659, 0.419, 0.9216], ["O", 0.8707, 0.2115, 0.7673], ["O", 0.0252, 0.9293, 0.8598], ["N", 0.9999, 0.0121, 0.9596], ["N", 0.9399, 0.7732, 0.9099], ["N", 0.8494, 0.955, 0.8044], ["Ga", 0.837, 0.5353, 0.6485], ["O", 0.989, 0.2557, 0.849], ["Y", 0.0139, 0.4359, 0.7509], ["O", 0.6266, 0.795, 0.7406], ["Y", 0.1327, 0.4635, 0.8792], ["Y", 0.264, 0.2894, 0.7167], ["Y", 0.7243, 0.0305, 0.7277], ["N", 0.6728, 0.7894, 0.865], ["N", 0.0133, 0.005, 0.6327], ["O", 0.1555, 0.3173, 0.6298], ["O", 0.8515, 0.2458, 0.6832]]}, "structure_after_r2scan": {"lattice_angstrom": [[9.228, 5.328, 0.0], [-9.228, 5.328, 0.0], [0.0, 0.0, 46.064]], "sites_fractional": [["Si", 0.9999, 0.4965, 0.6002], ["Si", 0.17, 0.8316, 0.5968], ["Si", 0.0019, 0.9953, 0.5962], ["Si", 0.1637, 0.329, 0.5947], ["Si", 0.3327, 0.6663, 0.5947], ["Si", 0.3352, 0.1659, 0.5863], ["Si", 0.5025, 0.498, 0.5955], ["Si", 0.6639, 0.8301, 0.5946], ["Si", 0.5063, 0.0021, 0.5952], ["Si", 0.6692, 0.3279, 0.5969], ["Si", 0.8363, 0.6699, 0.5947], ["Si", 0.8332, 0.1605, 0.5945], ["C", 0.1645, 0.6629, 0.5827], ["C", 0.3368, 0.9991, 0.5814], ["C", 0.167, 0.1646, 0.581], ["C", 0.334, 0.4976, 0.5822], ["C", 0.4988, 0.8331, 0.5812], ["C", 0.5042, 0.3326, 0.5816], ["C", 0.6653, 0.6639, 0.5809], ["C", 0.8348, 0.9961, 0.5811], ["C", 0.6695, 0.1658, 0.581], ["C", 0.8344, 0.4977, 0.5832], ["C", 0.0058, 0.8337, 0.581], ["C", 0.9993, 0.3318, 0.5823], ["Si", 0.1644, 0.665, 0.5413], ["Si", 0.3336, 0.9989, 0.5395], ["Si", 0.1655, 0.1658, 0.5394], ["Si", 0.3335, 0.5002, 0.5408], ["Si", 0.5002, 0.8335, 0.5404], ["Si", 0.502, 0.3343, 0.5396], ["Si", 0.6661, 0.6663, 0.5404], ["Si", 0.8334, 0.9986, 0.5406], ["Si", 0.6678, 0.1668, 0.5404], ["Si", 0.8345, 0.4994, 0.5416], ["Si", 0.0008, 0.8329, 0.5407], ["Si", 0.9997, 0.3343, 0.5411], ["C", 0.1667, 0.5, 0.5267], ["C", 0.3333, 0.8333, 0.5267], ["C", 0.1667, 1.0, 0.5267], ["C", 0.3333, 0.3333, 0.5267], ["C", 0.5, 0.6667, 0.5267], ["C", 0.5, 0.1667, 0.5267], ["C", 0.6667, 0.5, 0.5267], ["C", 0.8333, 0.8333, 0.5267], ["C", 0.6667, 1.0, 0.5267], ["C", 0.8333, 0.3333, 0.5267], ["C", 0.0, 0.6667, 0.5267], ["C", 0.0, 0.1667, 0.5267], ["Si", 0.1667, 0.5, 0.4856], ["Si", 0.3333, 0.8333, 0.4856], ["Si", 0.1667, 1.0, 0.4856], ["Si", 0.3333, 0.3333, 0.4856], ["Si", 0.5, 0.6667, 0.4856], ["Si", 0.5, 0.1667, 0.4856], ["Si", 0.6667, 0.5, 0.4856], ["Si", 0.8333, 0.8333, 0.4856], ["Si", 0.6667, 1.0, 0.4856], ["Si", 0.8333, 0.3333, 0.4856], ["Si", 0.0, 0.6667, 0.4856], ["Si", 0.0, 0.1667, 0.4856], ["C", 0.1667, 0.6667, 0.4719], ["C", 0.3333, 0.0, 0.4719], ["C", 0.1667, 0.1667, 0.4719], ["C", 0.3333, 0.5, 0.4719], ["C", 0.5, 0.8333, 0.4719], ["C", 0.5, 0.3333, 0.4719], ["C", 0.6667, 0.6667, 0.4719], ["C", 0.8333, 0.0, 0.4719], ["C", 0.6667, 0.1667, 0.4719], ["C", 0.8333, 0.5, 0.4719], ["C", 0.0, 0.8333, 0.4719], ["C", 0.0, 0.3333, 0.4719], ["Si", 0.1667, 0.6667, 0.4309], ["Si", 0.3333, 0.0, 0.4309], ["Si", 0.1667, 0.1667, 0.4309], ["Si", 0.3333, 0.5, 0.4309], ["Si", 0.5, 0.8333, 0.4309], ["Si", 0.5, 0.3333, 0.4309], ["Si", 0.6667, 0.6667, 0.4309], ["Si", 0.8333, 0.0, 0.4309], ["Si", 0.6667, 0.1667, 0.4309], ["Si", 0.8333, 0.5, 0.4309], ["Si", 0.0, 0.8333, 0.4309], ["Si", 0.0, 0.3333, 0.4309], ["C", 1.0, 0.5, 0.4174], ["C", 0.1667, 0.8333, 0.4174], ["C", 0.0, 0.0, 0.4174], ["C", 0.1667, 0.3333, 0.4174], ["C", 0.3333, 0.6667, 0.4174], ["C", 0.3333, 0.1667, 0.4174], ["C", 0.5, 0.5, 0.4174], ["C", 0.6667, 0.8333, 0.4174], ["C", 0.5, 1.0, 0.4174], ["C", 0.6667, 0.3333, 0.4174], ["C", 0.8333, 0.6667, 0.4174], ["C", 0.8333, 0.1667, 0.4174], ["Si", 1.0, 0.5, 0.3763], ["Si", 0.1667, 0.8333, 0.3763], ["Si", 0.0, 0.0, 0.3763], ["Si", 0.1667, 0.3333, 0.3763], ["Si", 0.3333, 0.6667, 0.3763], ["Si", 0.3333, 0.1667, 0.3763], ["Si", 0.5, 0.5, 0.3763], ["Si", 0.6667, 0.8333, 0.3763], ["Si", 0.5, 1.0, 0.3763], ["Si", 0.6667, 0.3333, 0.3763], ["Si", 0.8333, 0.6667, 0.3763], ["Si", 0.8333, 0.1667, 0.3763], ["C", 0.1667, 0.6667, 0.3626], ["C", 0.3333, 0.0, 0.3626], ["C", 0.1667, 0.1667, 0.3626], ["C", 0.3333, 0.5, 0.3626], ["C", 0.5, 0.8333, 0.3626], ["C", 0.5, 0.3333, 0.3626], ["C", 0.6667, 0.6667, 0.3626], ["C", 0.8333, 0.0, 0.3626], ["C", 0.6667, 0.1667, 0.3626], ["C", 0.8333, 0.5, 0.3626], ["C", 0.0, 0.8333, 0.3626], ["C", 0.0, 0.3333, 0.3626], ["H", 0.1667, 0.6667, 0.3394], ["H", 0.3333, 0.0, 0.3394], ["H", 0.1667, 0.1667, 0.3394], ["H", 0.3333, 0.5, 0.3394], ["H", 0.5, 0.8333, 0.3394], ["H", 0.5, 0.3333, 0.3394], ["H", 0.6667, 0.6667, 0.3394], ["H", 0.8333, 0.0, 0.3394], ["H", 0.6667, 0.1667, 0.3394], ["H", 0.8333, 0.5, 0.3394], ["H", 0.0, 0.8333, 0.3394], ["H", 0.0, 0.3333, 0.3394], ["Si", 0.9959, 0.501, 0.0013], ["Si", 0.1683, 0.8349, 0.9975], ["Si", 0.998, 0.0017, 0.9972], ["Si", 0.1679, 0.336, 0.0002], ["Si", 0.3233, 0.6604, 0.0001], ["Si", 0.3306, 0.1677, 0.9973], ["Si", 0.5028, 0.5053, 0.9997], ["Si", 0.6575, 0.8315, 0.0004], ["Si", 0.4977, 0.9996, 0.9965], ["Si", 0.6642, 0.3342, 0.0078], ["Si", 0.8317, 0.6683, 1.0], ["Si", 0.8369, 0.1671, 0.0018], ["C", 0.1619, 0.6677, 0.0139], ["C", 0.334, 0.0029, 0.0116], ["C", 0.1653, 0.1673, 0.0125], ["C", 0.3338, 0.5006, 0.0139], ["C", 0.4914, 0.8325, 0.013], ["C", 0.4966, 0.3331, 0.0132], ["C", 0.667, 0.6689, 0.0141], ["C", 0.8307, 0.998, 0.0137], ["C", 0.6653, 0.166, 0.0126], ["C", 0.8306, 0.5013, 0.0145], ["C", 0.0011, 0.8354, 0.0119], ["C", 0.0013, 0.3365, 0.0143], ["Si", 0.1663, 0.6674, 0.0545], ["Si", 0.3329, 0.9998, 0.0534], ["Si", 0.166, 0.1659, 0.0538], ["Si", 0.3336, 0.5005, 0.0545], ["Si", 0.4973, 0.8329, 0.054], ["Si", 0.4984, 0.3328, 0.0551], ["Si", 0.6669, 0.6676, 0.0546], ["Si", 0.8337, 0.999, 0.0543], ["Si", 0.6657, 0.1654, 0.0551], ["Si", 0.8334, 0.501, 0.0558], ["Si", 0.0005, 0.8346, 0.0536], ["Si", 0.0014, 0.3341, 0.0549], ["C", 0.1667, 0.5, 0.0682], ["C", 0.3333, 0.8333, 0.0682], ["C", 0.1667, 1.0, 0.0682], ["C", 0.3333, 0.3333, 0.0682], ["C", 0.5, 0.6667, 0.0682], ["C", 0.5, 0.1667, 0.0682], ["C", 0.6667, 0.5, 0.0682], ["C", 0.8333, 0.8333, 0.0682], ["C", 0.6667, 1.0, 0.0682], ["C", 0.8333, 0.3333, 0.0682], ["C", 0.0, 0.6667, 0.0682], ["C", 0.0, 0.1667, 0.0682], ["Si", 0.1667, 0.5, 0.1093], ["Si", 0.3333, 0.8333, 0.1093], ["Si", 0.1667, 1.0, 0.1093], ["Si", 0.3333, 0.3333, 0.1093], ["Si", 0.5, 0.6667, 0.1093], ["Si", 0.5, 0.1667, 0.1093], ["Si", 0.6667, 0.5, 0.1093], ["Si", 0.8333, 0.8333, 0.1093], ["Si", 0.6667, 1.0, 0.1093], ["Si", 0.8333, 0.3333, 0.1093], ["Si", 0.0, 0.6667, 0.1093], ["Si", 0.0, 0.1667, 0.1093], ["C", 0.1667, 0.6667, 0.123], ["C", 0.3333, 0.0, 0.123], ["C", 0.1667, 0.1667, 0.123], ["C", 0.3333, 0.5, 0.123], ["C", 0.5, 0.8333, 0.123], ["C", 0.5, 0.3333, 0.123], ["C", 0.6667, 0.6667, 0.123], ["C", 0.8333, 0.0, 0.123], ["C", 0.6667, 0.1667, 0.123], ["C", 0.8333, 0.5, 0.123], ["C", 0.0, 0.8333, 0.123], ["C", 0.0, 0.3333, 0.123], ["Si", 0.1667, 0.6667, 0.164], ["Si", 0.3333, 0.0, 0.164], ["Si", 0.1667, 0.1667, 0.164], ["Si", 0.3333, 0.5, 0.164], ["Si", 0.5, 0.8333, 0.164], ["Si", 0.5, 0.3333, 0.164], ["Si", 0.6667, 0.6667, 0.164], ["Si", 0.8333, 0.0, 0.164], ["Si", 0.6667, 0.1667, 0.164], ["Si", 0.8333, 0.5, 0.164], ["Si", 0.0, 0.8333, 0.164], ["Si", 0.0, 0.3333, 0.164], ["C", 1.0, 0.5, 0.1775], ["C", 0.1667, 0.8333, 0.1775], ["C", 0.0, 0.0, 0.1775], ["C", 0.1667, 0.3333, 0.1775], ["C", 0.3333, 0.6667, 0.1775], ["C", 0.3333, 0.1667, 0.1775], ["C", 0.5, 0.5, 0.1775], ["C", 0.6667, 0.8333, 0.1775], ["C", 0.5, 1.0, 0.1775], ["C", 0.6667, 0.3333, 0.1775], ["C", 0.8333, 0.6667, 0.1775], ["C", 0.8333, 0.1667, 0.1775], ["Si", 1.0, 0.5, 0.2186], ["Si", 0.1667, 0.8333, 0.2186], ["Si", 0.0, 0.0, 0.2186], ["Si", 0.1667, 0.3333, 0.2186], ["Si", 0.3333, 0.6667, 0.2186], ["Si", 0.3333, 0.1667, 0.2186], ["Si", 0.5, 0.5, 0.2186], ["Si", 0.6667, 0.8333, 0.2186], ["Si", 0.5, 1.0, 0.2186], ["Si", 0.6667, 0.3333, 0.2186], ["Si", 0.8333, 0.6667, 0.2186], ["Si", 0.8333, 0.1667, 0.2186], ["C", 0.1667, 0.6667, 0.2323], ["C", 0.3333, 0.0, 0.2323], ["C", 0.1667, 0.1667, 0.2323], ["C", 0.3333, 0.5, 0.2323], ["C", 0.5, 0.8333, 0.2323], ["C", 0.5, 0.3333, 0.2323], ["C", 0.6667, 0.6667, 0.2323], ["C", 0.8333, 0.0, 0.2323], ["C", 0.6667, 0.1667, 0.2323], ["C", 0.8333, 0.5, 0.2323], ["C", 0.0, 0.8333, 0.2323], ["C", 0.0, 0.3333, 0.2323], ["H", 0.1667, 0.6667, 0.2556], ["H", 0.3333, 0.0, 0.2556], ["H", 0.1667, 0.1667, 0.2556], ["H", 0.3333, 0.5, 0.2556], ["H", 0.5, 0.8333, 0.2556], ["H", 0.5, 0.3333, 0.2556], ["H", 0.6667, 0.6667, 0.2556], ["H", 0.8333, 0.0, 0.2556], ["H", 0.6667, 0.1667, 0.2556], ["H", 0.8333, 0.5, 0.2556], ["H", 0.0, 0.8333, 0.2556], ["H", 0.0, 0.3333, 0.2556], ["N", 0.6141, 0.5484, 0.7832], ["N", 0.6711, 0.3426, 0.7359], ["Ga", 0.9325, 0.8991, 0.7097], ["O", 0.5096, 0.5022, 0.9652], ["O", 0.9428, 0.4768, 0.7924], ["Ga", 0.5011, 0.9423, 0.7952], ["O", 0.3306, 0.178, 0.9617], ["Ga", 0.9898, 0.919, 0.8211], ["O", 0.2936, 0.9162, 0.8965], ["N", 0.1745, 0.6403, 0.8445], ["N", 0.8843, 0.719, 0.7271], ["O", 0.4614, 0.4768, 0.7284], ["O", 0.1757, 0.3522, 0.7564], ["O", 0.8223, 0.1479, 0.6299], ["Ga", 0.8034, 0.51, 0.7139], ["O", 0.9783, 0.4995, 0.9658], ["O", 0.6574, 0.8261, 0.6297], ["O", 0.5835, 0.0451, 0.6887], ["N", 0.795, 0.9003, 0.6842], ["O", 0.2812, 0.9048, 0.6935], ["Y", 0.2371, 0.2177, 0.8563], ["O", 0.8307, 0.6593, 0.9647], ["Y", 0.347, 0.7936, 0.931], ["N", 0.9876, 0.4935, 0.6383], ["N", 0.9979, 0.3119, 0.9171], ["Y", 0.9813, 0.1505, 0.6629], ["Ga", 0.1074, 0.4728, 0.9424], ["N", 0.3455, 0.5947, 0.9075], ["Ga", 0.2877, 0.0547, 0.7846], ["Ga", 0.5556, 0.402, 0.7554], ["N", 0.6401, 0.0169, 0.8295], ["Y", 0.774, 0.5178, 0.8115], ["O", 0.5446, 0.4861, 0.8973], ["O", 0.1594, 0.8973, 0.7626], ["N", 0.6653, 0.3194, 0.635], ["Ga", 0.5468, 0.3632, 0.6602], ["O", 0.4307, 0.22, 0.8613], ["Y", 0.3662, 0.395, 0.931], ["O", 0.2097, 0.6456, 0.7581], ["O", 0.3271, 0.4673, 0.8513], ["Y", 0.4123, 0.605, 0.7604], ["Y", 0.4608, 0.0402, 0.8554], ["Y", 0.6552, 0.3773, 0.8785], ["O", 0.1439, 0.363, 0.6874], ["O", 0.5108, 0.0082, 0.9607], ["Y", 0.8286, 0.2417, 0.8133], ["Y", 0.2138, 0.0186, 0.6614], ["O", 0.3335, 0.6652, 0.6301], ["Ga", 0.907, 0.5945, 0.9332], ["Ga", 0.8239, 0.8374, 0.6467], ["O", 0.2069, 0.8548, 0.6313], ["N", 0.7063, 0.5168, 0.68], ["Ga", 0.6898, 0.1677, 0.6547], ["Y", 0.7936, 0.7686, 0.7675], ["Ga", 0.3302, 0.6254, 0.8316], ["Y", 0.3217, 0.49, 0.6554], ["O", 0.6361, 0.8202, 0.966], ["Y", 0.7886, 0.82, 0.9375], ["Y", 0.7241, 0.1936, 0.932], ["Y", 0.412, 0.8427, 0.6637], ["Y", 0.0926, 0.7489, 0.8758], ["Ga", 0.9805, 0.157, 0.94], ["O", 0.5371, 0.0009, 0.7557], ["Y", 0.178, 0.0051, 0.9307], ["N", 0.346, 0.9607, 0.8111], ["O", 0.1006, 0.0603, 0.6964], ["Y", 0.6268, 0.6672, 0.6999], ["O", 0.434, 0.6714, 0.6854], ["O", 0.1843, 0.8405, 0.9619], ["O", 0.2114, 0.1951, 0.9037], ["N", 0.4697, 0.7374, 0.8042], ["Y", 0.4826, 0.1289, 0.7204], ["O", 0.8455, 0.1713, 0.967], ["Ga", 0.6588, 0.8449, 0.8248], ["N", 0.9935, 0.5297, 0.7092], ["O", 0.8237, 0.5906, 0.8584], ["Y", 0.1293, 0.7603, 0.7254], ["O", 0.4919, 0.474, 0.6313], ["O", 0.5169, 0.0147, 0.6308], ["O", 0.1665, 0.3426, 0.9641], ["O", 0.649, 0.1428, 0.8876], ["O", 0.9146, 0.9968, 0.7422], ["O", 0.2867, 0.6341, 0.9651], ["O", 0.9539, 0.7447, 0.8049], ["O", 0.0927, 0.6138, 0.9143], ["Y", 0.7942, 0.0616, 0.8718], ["O", 0.1642, 0.0978, 0.8103], ["Ga", 0.4917, 0.6134, 0.8819], ["Y", 0.0262, 0.1366, 0.7765], ["N", 0.8378, 0.6834, 0.6308], ["O", 0.3633, 0.1993, 0.7555], ["O", 0.8052, 0.0168, 0.9168], ["O", 0.6978, 0.3153, 0.8339], ["N", 0.3841, 0.2342, 0.6807], ["Y", 0.1458, 0.7225, 0.7971], ["Ga", 0.0027, 0.4311, 0.677], ["Ga", 0.8259, 0.7508, 0.8752], ["O", 0.761, 0.4092, 0.9221], ["O", 0.8653, 0.1981, 0.7675], ["O", 0.0161, 0.9146, 0.8602], ["N", 0.9965, 0.005, 0.9594], ["N", 0.9325, 0.7609, 0.91], ["N", 0.8431, 0.9417, 0.805], ["Ga", 0.8301, 0.5264, 0.6485], ["O", 0.9828, 0.2451, 0.8487], ["Y", 0.0086, 0.4218, 0.7505], ["O", 0.6195, 0.7815, 0.7415], ["Y", 0.1285, 0.4527, 0.8789], ["Y", 0.2578, 0.2784, 0.7171], ["Y", 0.7183, 0.0159, 0.728], ["N", 0.6668, 0.7801, 0.8657], ["N", 0.0102, 0.9992, 0.6331], ["O", 0.1542, 0.3134, 0.6298], ["O", 0.8479, 0.2389, 0.6828]]}, "definitions": "The barrier for holes is the channel's valence edge less the insulator's, and that for electrons is the insulator's conduction edge less the channel's. By our own rule, the glass's valence edge passes over one filled level for every 20 anions, which in oxides usually puts it 0.2 to 0.7 eV under the highest, and with nitrogen can put it further. Its conduction edge passes over up to as many empty levels that are spread over fewer than ten atoms.", "run_times": ["r²SCAN and HSE06 on the channel's crystal (8 atoms): 8 s on 16 vCPUs (Intel Xeon).", "melt, quench and vibrations of the glass with PET-MAD, 6 runs (115 atoms): 1,914 to 2,595 s each on 4 vCPUs (AMD EPYC).", "r²SCAN relaxation of the glass in the DFT code, 6 runs (115 atoms): 233 to 635 s each on 16 vCPUs (Intel Xeon).", "levels of the glass in the DFT code, once with HSE06 and twice with dielectric-dependent PBE0, 6 runs (115 atoms): 401 to 928 s each on 16 vCPUs (Intel Xeon).", "melt and quench of the insulator on the channel with PET-MAD, 10 runs (282 atoms): 1,161 to 1,772 s each on 16 vCPUs (AMD EPYC).", "r²SCAN relaxation of the stack in the DFT code, 10 runs (378 atoms): 266 to 667 s each on 16 vCPUs (Intel Xeon)."]}